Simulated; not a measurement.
{"formula": "Li2InGaTe4", "space_group": "I-4", "property": "refractive index and optical absorption", "method": {"name": "r²SCAN+rVV10 by independent particles, moved to HSE06's gap, without excitons, local fields, phonons or spin–orbit coupling", "program": "dft", "known_error": "In our tests on 54 crystals with direct gaps over 1.2 eV, it missed the refractive index measured below the gap by 3% on average, while Abbe numbers were about a quarter too high, and absorption near the edge was often only half the measured."}, "notes": ["If p, d or f levels of Te form a band edge, spin–orbit coupling mixes them, which can shrink the spread between polarisations.", "The onsets share the error of HSE06's gap. In our tests on 150 semiconductors to which it gave 1 to 4 eV, HSE06 missed the measured gap by 0.3 eV on average, and was up to about 1 eV too narrow in ionic ones.", "The remaining notes are on the crystal's structure and ground state.", "The gap in r²SCAN+rVV10 is typically 20 to 30% too narrow, by our tests.", "With spin–orbit coupling a gap in r²SCAN+rVV10 is usually too narrow, so it needn't be nearer the real one than the gap without."], "caution": "Some of these results are doubtful; see the notes after them.", "structure": {"cell": {"a": 6.387, "c": 12.185}, "sites": [["Li", "2a", 0, 0, 0], ["Li", "2c", 0, 0.5, 0.25], ["In", "2b", 0, 0, 0.5], ["Ga", "2d", 0, 0.5, 0.75], ["Te", "8g", 0.2361, 0.2539, 0.8699]], "relaxed_in": "r²SCAN+rVV10", "starting_structure": "a calculated one from the Open Quantum Materials Database"}, "values": {"refractive_index_at_long_wavelengths": 2.58, "electronic_permittivity": 6.67, "refractive_index_at_589_nm": 2.88, "refractive_index_at_589_nm_by_polarisation": {"across c": 2.87, "along c": 2.92}, "birefringence_at_long_wavelengths": 0.018, "birefringence_at_589_nm": 0.05, "abbe_number": null, "onset_of_direct_absorption_at_1_per_μm_eV": 2.57, "onset_above_band_gap_eV": 0.1, "onset_of_direct_absorption_at_10_per_μm_eV": 2.92, "direct_absorption_at_589_nm_per_μm": 0, "efficiency_of_an_ideal_solar_cell_0.5_μm_thick_by_direct_absorption_percent": 11.3}, "ground_state": {"method": "r²SCAN+rVV10", "program": "dft", "energy_above_hull_meV_per_atom": 1, "magnetic_order": "none"}, "notes_on_the_results": {"notes": ["Every transition is moved up by 0.39 eV, which makes the least direct gap 2.47 eV, as in HSE06. That is also its band gap.", "The transition across r²SCAN+rVV10's least direct gap, at Γ, is allowed: its Kane energy 2|p|²/m is 2.97 eV, as a mean over polarisations (0.00 across c and 8.9 along c). Another strong transition lies only 0.12 eV higher, and isn't counted.", "Some polarisation reaches 1 per μm at 2.49 eV, and at 2.60 eV all of them do, a spread of 0.11 eV. By axis, it is first reached at 2.60 eV across c and 2.49 eV along c.", "Up to 9 eV, the mean ε₂, smoothed by 0.1 eV, has peaks of 7.7 at 3.2 eV and 9.9 at 5.5 eV.", "The mean index rises by 0.3964 from 656 to 486 nm, for an Abbe number of 4.8, which doesn't count, since the crystal absorbs at or near those wavelengths.", "Sunlight (AM1.5G) offers 6.6 mA/cm² above the band gap of 2.47 eV, of which a film 500 nm thick on a mirror, with no reflection at its front, absorbs 5.7. With only the radiative loss of a perfect absorber with that gap, a film's efficiency would be 11.3%.", "Spin–orbit coupling, which is left out, narrows the least direct gap by 0.29 eV, and may move the onsets by as much."]}, "run_times": {"this_property": ["HSE06 single point with band energies (8 atoms, 4×4×4 k-mesh, bands at 1 k-point): 9 s on 16 vCPUs (AMD EPYC).", "r²SCAN+rVV10 single point with independent-particle optics (8 atoms, 75 k-points, 92 bands, k·p interpolation between the k-points): 30 s on 4 vCPUs (AMD EPYC).", "r²SCAN+rVV10 single point with independent-particle optics (8 atoms, 75 k-points, 1 k-point for the optics, 16 empty bands): 27 s on 4 vCPUs (AMD EPYC).", "Together these used 6.2 vCPU-minutes."]}}